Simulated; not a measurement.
{"formula": "Gd2PuO6", "space_group": "Immm", "property": "relaxed structure and formation energy", "method": {"name": "r²SCAN", "program": "dft", "known_error": "On compounds of Pa to Cm in our tests, with or without rVV10, it missed over 50 measured formation enthalpies by 0.07 to 0.08 eV per atom and 147 volumes by 2.2% on average."}, "notes": ["A learned potential took the relaxation's first steps, and DFT finished it. No distortion of lower symmetry was looked for, except any that an order of spins or orbitals brings, so the crystal may be unstable against one.", "The values with spin–orbit coupling rest on a further run, with no atom moved and the spins started along c. All the others leave it out. With Pa to Cm we haven't tested the coupling's effect on the formation energy against measurement, and it can differ much between functionals and between programs.", "The hull is built from a list of measured and predicted phases of these elements, in the same method. Most of those were relaxed by a learned potential and then loosely by DFT, which in a few left the potential's cell as it was.", "In our tests the cohesive energies of Th to Cm missed by up to 1 eV per atom.", "The density takes Pu's mass number as 244.", "A label such as O1 counts that element's sites, in the structure's order.", "A partly filled 5f shell has several states in r²SCAN, and a calculation can end in one that is up to 0.1 eV per atom above the lowest, with another gap and another ranking of the magnetic orders.", "The moments on plutonium are the spins alone, without the orbital moment, which opposes the spin and is usually as large or larger. The real moments on plutonium, and their order, may be quite different, or they may vanish.", "Plutonium has no stable isotope, so this crystal is radioactive.", "r²SCAN can choose the wrong magnetic order, or give one to a crystal that really has none."], "caution": "Some of these results are doubtful; see the notes after them.", "structure": {"cell": {"a": 3.894, "b": 5.381, "c": 11.039}, "sites": [["Gd", "4i", 0, 0, 0.3365], ["Pu", "2a", 0, 0, 0], ["O", "4h", 0, 0.2714, 0.5], ["O", "8l", 0, 0.24, 0.1536]], "relaxed_in": "r²SCAN", "before_relaxation": {"source": "a calculated one, made by putting other elements into a structure from the Materials Project or the Crystallography Open Database and relaxing it with the learned potential PET-OMat", "space_group": "Immm", "cell": {"a": 3.889, "b": 5.411, "c": 11.142}, "sites": [["Gd", "4i", 0, 0, 0.3354], ["Pu", "2a", 0, 0, 0], ["O", "4h", 0, 0.2713, 0.5], ["O", "8l", 0, 0.2406, 0.1545]]}}, "values": {"formation_energy_eV_per_atom": -3.311, "energy_above_hull_meV_per_atom": 37, "cohesive_energy_eV_per_atom": 6.46, "band_gap_eV": 0.22, "gap_is_direct": false, "least_direct_gap_eV": 0.45, "density_g_per_cm3": 9.4, "volume_Å3_per_atom": 12.85, "magnetic_order": "ferromagnetic", "kind_of_order_is_decided_in_this_method": true, "net_moment_μB_per_formula_unit": 16.0, "formation_energy_with_spin_orbit_eV_per_atom": -3.356, "band_gap_with_spin_orbit_eV": 0.23, "dimensions_of_bonding": 3, "is_polar": false, "nearest_neighbours_Å": {"Pu–O": 2.13, "Gd–O": 2.32}, "neighbours": {"Gd": "8 O (2 at 2.32 and 6 at 2.40 Å) [GdO₈ cube]", "Pu": "8 O (4 at 2.13 and 4 at 2.30 Å) [PuO₈ cube]", "O1": "2 Pu at 2.30 Å and 2 Gd at 2.32 Å", "O2": "1 Pu at 2.13 Å and 3 Gd at 2.40 Å"}, "shortest_distances_of_other_pairs_Å": {"Gd–Gd": 3.61, "Gd–Pu": 3.72, "Pu–Pu": 3.89}, "lowest_mixture_of_other_formulas": [{"formula": "GdPuO4", "space_group": "Fddd", "share_of_atoms": 0.533, "formation_energy_eV_per_atom": -3.439, "structure_is_by_analogy": true}, {"formula": "Gd6PuO12", "space_group": "R-3", "share_of_atoms": 0.422, "formation_energy_eV_per_atom": -3.583, "structure_is_by_analogy": true}, {"formula": "O2", "space_group": "C2/m", "share_of_atoms": 0.044, "formation_energy_eV_per_atom": -0.028, "structure_is_from": "the Materials Project"}], "energy_above_that_mixture_meV_per_atom": 37}, "notes_on_the_results": {"notes": ["Through its 8 O, Gd shares edges with 7 Gd and 5 Pu. Through its 8 O, Pu shares edges with 10 Gd and 2 Pu.", "The formation energy is relative to ferromagnetic hcp Gd, distorted δ-Pu (not its usual form, antiferromagnetic in r²SCAN, unlike the real metal) and O₂ molecules.", "Another structure of this formula, one built by analogy with a form of Ce₂ThO₆, in space group P-3m1, lies 18 meV per atom below the crystal. That structure has a formation energy of −3.330 eV per atom and 13.0 Å³ per atom, and is listed with 9 atoms in its primitive cell. On its own mesh of k-points, that structure's gap is 0.8 eV in r²SCAN (a full calculation may find another magnetic order, and a gap that differs by about 1 eV).", "The gap depends on the magnetic order: on the k-points of the final runs in r²SCAN, an order with opposed spins at +2.0 meV per Gd or Pu atom has a gap about 0.3 eV wider than the given order's.", "The band gap is indirect, from a point near k = (0.38, 0, 0) to the zone-boundary point k = (0, 0, 1). Both edges of the gap belong to the majority spin. The least direct gap within one spin lies at a point near k = (0, 0.15, 1). r²SCAN puts the filled 5f levels of plutonium too high and the empty ones too low, so the real gap may be much wider than r²SCAN's, as it was by 1.5 to 2 eV in our tests of three dioxides. Here k is in the reciprocal axes of the conventional cell.", "Spin–orbit coupling changes the gap by at most a third, and on average narrows the direct gaps by under a third of the least one, so the bands are taken not to be inverted by it."]}, "run_times": {"relaxation_and_ground_state": ["r²SCAN single point, 18 runs (spin-polarised): from 17 s (9 atoms, 120 k-points, light settings) to 86 s (9 atoms, 320 k-points) on 4 vCPUs (AMD EPYC), summing to 12 min.", "r²SCAN single point, 14 runs (spin-polarised): from 10 s (9 atoms, 120 k-points, light settings) to 4.2 min (36 atoms, 64 k-points, light settings) on 16 vCPUs (AMD EPYC), summing to 12 min.", "r²SCAN relaxation (9 atoms, 160 k-points, spin-polarised, 8 steps): 47 s on 16 vCPUs (AMD EPYC).", "r²SCAN single point with band energies, 2 runs (9 atoms, 480 k-points, spin-polarised): 22 s (bands at 18 k-points) and 29 s (bands at 172 k-points) on 16 vCPUs (AMD EPYC).", "r²SCAN single point with band energies (9 atoms, 120 k-points, bands at 16 k-points, spin-polarised): 23 s on 4 vCPUs (AMD EPYC).", "r²SCAN+SOC single point with band energies, 2 runs (9 atoms, 120 k-points): 45 s (bands at 16 k-points) and 77 s (with a search for the band edges over many further k-points) on 16 vCPUs (AMD EPYC).", "Together these used 5.0 vCPU-hours."]}}